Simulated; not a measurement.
{"formula": "NbFeSb", "space_group": "F-43m", "property": "relaxed structure and ground state", "method": {"name": "PBEsol", "program": "dft", "in_general": "The crystal is relaxed with density functional theory in a plane-wave PAW code, using PBEsol, a GGA functional, with spin. DFT starts from a learned potential's guess (PET-MAD or PET-OMat) where that lies near the starting structure, and from the starting structure too where the guess goes far. A few collinear magnetic orders are tried wherever a moment survives, and the relaxation keeps the starting symmetry unless such an order lowers it. All this is at 0 K, for perfectly ordered crystals, without zero-point energy, spin–orbit coupling, a Hubbard U or long-range dispersion forces."}, "structure": {"cell": {"a": 5.889}, "sites": [["Nb", "4a", 0, 0, 0], ["Fe", "4c", 0.25, 0.25, 0.25], ["Sb", "4b", 0.5, 0.5, 0.5]], "relaxed_in": "PBEsol", "starting_structure": "a calculated one from the Materials Project", "before_relaxation": {"space_group": "F-43m", "cell": {"a": 5.941}, "sites": [["Nb", "4a", 0, 0, 0], ["Fe", "4c", 0.25, 0.25, 0.25], ["Sb", "4b", 0.5, 0.5, 0.5]]}}, "values": {"volume_Å3_per_atom": 17.02, "density_g_per_cm3": 8.8, "formation_energy_eV_per_atom": -0.399, "band_gap_eV": 0.52, "least_direct_gap_eV": 1.22, "magnetic_order": "none"}, "notes_on_the_results": {"notes": ["Relaxed NbFeSb: space group F-43m, 3 atoms in the primitive cell, 17.02 Å³ per atom, 8.80 g/cm³", "Neighbours: Nb has 4 Fe at 2.55 Å and 6 Sb at 2.94 Å. Fe has 4 Nb at 2.55 Å and 4 Sb at 2.55 Å. Sb has 4 Fe at 2.55 Å and 6 Nb at 2.94 Å.", "Formation energy: −0.399 eV per atom, from bcc Nb (space group Im-3m), hcp Fe (space group P6_3/mmc, antiferromagnetic in PBEsol, unlike the real metal; PBEsol puts this form 37 meV per atom lower than bcc Fe) and rhombohedral Sb (space group R-3m).", "Magnetism: no moments survive from a start with parallel spins.", "Band gap (PBEsol): 0.52 eV, indirect, from L to X. The least direct gap is 1.22 eV, at X."]}, "run_times": {"this_calculation": ["PBEsol single point, 3 runs (3 atoms): from 4 s (6×6×6 k-mesh, spin-polarised) to 5 s (9×9×9 k-mesh) on 4 vCPUs (AMD EPYC), summing to 14 s.", "PBEsol relaxation (3 atoms, 7×7×7 k-mesh, 5 steps): 5 s on 4 vCPUs (AMD EPYC).", "PBEsol single point with band energies, 2 runs (3 atoms, 432 k-points): 5 s (bands at 20 k-points) and 6 s (bands at 98 k-points) on 4 vCPUs (AMD EPYC).", "Together these used 2.0 vCPU-minutes."]}}